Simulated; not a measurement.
{"formula": "YPdAl11", "space_group": "C2/m", "property": "Bader charges", "method": {"name": "r²SCAN, with Bader's analysis of the density", "program": "our DFT code", "known_error": "In our tests on over 100 crystals, our DFT code's and VASP's mean charges of an element differed by 0.01 e in the median, and by about 0.3 e at most, in perchlorates, where our DFT code's match a calculation with all the electrons."}, "notes": ["Sites are numbered by element in the order of the structure's list, and are given only where an element's atoms differ by 0.05 e or more.", "A Bader charge is not an oxidation state: in a salt it's usually smaller, and in an alloy it also counts how the atoms share the space.", "Our own script averages the atoms' charges, and gives any maximum of the density on a bond between two like atoms of a non-metal or metalloid to those atoms.", "Electrons between the atoms, as in an electride, count as an atom's unless the density has a maximum there."], "structure": {"cell": {"a": 5.176, "b": 12.646, "c": 7.153, "beta": 109.85}, "sites": [["Y", "2a", 0, 0, 0], ["Pd", "2d", 0, 0.5, 0.5], ["Al", "2c", 0, 0, 0.5], ["Al", "4e", 0.25, 0.25, 0], ["Al", "8j", 0.1082, 0.3914, 0.2227], ["Al", "8j", 0.1722, 0.177, 0.3548]], "relaxed_in": "r²SCAN", "starting_structure": "a calculated one from the Alexandria database"}, "values": {"mean_charges_e": {"Y": 1.57, "Pd": -2.87, "Al": 0.12}, "charges_of_unlike_sites_e": {"Al1": 0.38, "Al2": -0.17, "Al3": 0.05, "Al4": 0.26}, "mean_basin_volumes_Å3": {"Y": 16.8, "Pd": 27.9, "Al": 16.0}}, "ground_state": {"method": "r²SCAN", "program": "our DFT code", "energy_above_hull_meV_per_atom": 80, "magnetic_order": "none"}, "run_times": {"this_property": ["Our DFT code, r²SCAN single point with Bader charges (13 atoms, 450 k-points): 34 s on 16 vCPUs (Intel Xeon)."]}}